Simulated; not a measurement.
{"formula": "Mg2SbN", "space_group": "R-3m", "property": "relaxed structure and formation energy", "method": {"name": "r²SCAN", "program": "dft", "known_error": "On compounds other than oxides and halides in our tests, it missed measured formation enthalpies by 0.06 eV per atom and volumes by 1.6% on average. Its competing phases and elements may have used one too. Put on one zero, their energies agreed within 0.13 meV per atom in nine of ten, but about one magnetic run in fifty ended in another state."}, "notes": ["A learned potential took the relaxation's first steps, and DFT finished it. No distortion of lower symmetry was looked for, except any that an order of spins or orbitals brings, so the crystal may be unstable against one.", "The values with spin–orbit coupling rest on a further run, with no atom moved. All the others leave it out.", "The hull is built from a list of measured and predicted phases of these elements, in the same method. Most of those were relaxed by a learned potential and then loosely by DFT, which in a few left the potential's cell as it was.", "The states at the Fermi level are averaged over about 0.1 eV.", "The formation energy is relative to hcp Mg, rhombohedral Sb and N₂ molecules.", "Our list of phases has no other structure of this formula, so none was compared."], "structure": {"cell": {"a": 3.25, "c": 21.877}, "sites": [["Mg", "6c", 0, 0, 0.2129], ["Sb", "3a", 0, 0, 0], ["N", "3b", 0, 0, 0.5]], "relaxed_in": "r²SCAN", "before_relaxation": {"source": "a calculated one from the Alexandria database", "space_group": "R-3m", "cell": {"a": 3.27, "c": 22.09}, "sites": [["Mg", "6c", 0, 0, 0.2129], ["Sb", "3a", 0, 0, 0], ["N", "3b", 0, 0, 0.5]]}}, "values": {"formation_energy_eV_per_atom": -0.664, "energy_above_hull_meV_per_atom": 35, "cohesive_energy_eV_per_atom": 3.35, "band_gap_eV": 0.0, "states_at_fermi_level_per_eV_per_atom": 0.1, "unenhanced_sommerfeld_coefficient_mJ_per_K2_per_mol_of_atoms": 0.24, "density_g_per_cm3": 4.59, "volume_Å3_per_atom": 16.68, "magnetic_order": "none", "formation_energy_with_spin_orbit_eV_per_atom": -0.664, "band_gap_with_spin_orbit_eV": 0.0, "states_at_fermi_level_with_spin_orbit_per_eV_per_atom": 0.1, "dimensions_of_bonding": 3, "is_polar": false, "nearest_neighbours_Å": {"Mg–N": 2.13, "Mg–Sb": 3.24}, "neighbours": {"Mg": "3 N at 2.13 Å, 9 Mg (3 at 2.76 and 6 at 3.25 Å) and 3 Sb at 3.24 Å", "Sb": "6 Mg at 3.24 Å and 6 Sb at 3.25 Å [cuboctahedron]", "N": "6 Mg at 2.13 Å [NMg₆ octahedron, angles 81 to 99°]"}, "lowest_mixture_of_other_formulas": [{"formula": "Mg3N2", "space_group": "Ia-3", "share_of_atoms": 0.417, "formation_energy_eV_per_atom": -0.922, "structure_is_from": "the Materials Project"}, {"formula": "Mg3SbN", "space_group": "Pm-3m", "share_of_atoms": 0.417, "formation_energy_eV_per_atom": -0.757, "structure_is_from": "the Materials Project"}, {"formula": "Sb", "share_of_atoms": 0.167}], "energy_above_that_mixture_meV_per_atom": 35}, "notes_on_the_results": {"notes": ["Through its 3 N, Mg shares edges with 3 Mg, and corners with 9 Mg (Mg–N–Mg 99 to 180°). That count leaves out Sb.", "The relaxed crystal is itself among the listed phases, one from Alexandria.", "No moments survive from a start with parallel spins."]}, "run_times": {"relaxation_and_ground_state": ["The learned potential PET-MAD, first guess at the structure, which DFT may not use (4 atoms): 9 s on 4 vCPUs (Intel Xeon).", "r²SCAN single point, 3 runs (4 atoms): from 6 s (578 k-points, light settings) to 7 s (578 k-points, spin-polarised, light settings) on 4 vCPUs (AMD EPYC), summing to 20 s.", "r²SCAN relaxation (4 atoms, 722 k-points, 6 steps): 10 s on 4 vCPUs (AMD EPYC).", "r²SCAN relaxation (4 atoms, 3,200 k-points, 6 steps): 12 s on 16 vCPUs (AMD EPYC).", "r²SCAN single point with band energies (4 atoms, 722 k-points, bands at 319 k-points): 10 s on 4 vCPUs (AMD EPYC).", "r²SCAN single point with density of states (4 atoms, 2,700 k-points): 15 s on 4 vCPUs (AMD EPYC).", "r²SCAN+SOC single point with density of states (4 atoms, 2,700 k-points): 14 s on 16 vCPUs (AMD EPYC).", "Together these used 11 vCPU-minutes."]}}